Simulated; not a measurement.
{"formula": "VMoMn4", "space_group": "C2", "property": "relaxed structure and formation energy", "method": {"name": "r²SCAN", "program": "dft", "known_error": "On magnetic metals in our tests, it missed measured formation enthalpies by 0.08 eV per atom and volumes by 2% on average. Its competing phases and elements may have used any of our builds. Put on one zero, their energies agreed within 0.13 meV per atom in nine of ten, but about one magnetic run in fifty ended in another state."}, "notes": ["A learned potential took the relaxation's first steps, and DFT finished it. No distortion of lower symmetry was looked for, except any that an order of spins or orbitals brings, so the crystal may be unstable against one.", "The hull is built from a list of measured and predicted phases of these elements, in the same method. Most of those were relaxed by a learned potential and then loosely by DFT, which in a few left the potential's cell as it was.", "In our tests the cohesive energies of 22 transition metals missed by 0.4 eV per atom on average, and a compound carries its elements' errors in proportion.", "The states at the Fermi level are averaged over about 0.1 eV.", "A label such as Mn1 counts that element's sites, in the structure's order.", "The crystal's structure is within 0.1 Å of space group I-4.", "The formation energy is relative to bcc V, bcc Mo and antiferromagnetic δ-Mn (lower in r²SCAN than its usual form).", "Our list of phases has no other structure of this formula, so none was compared.", "r²SCAN can give a metal moments that are too large, or that the real one lacks, and can choose the wrong order."], "structure": {"cell": {"a": 6.806, "b": 6.927, "c": 4.822, "beta": 134.52}, "sites": [["V", "2a", 0, 0, 0], ["Mo", "2b", 0, 0.2488, 0.5], ["Mn", "4c", 0.0227, 0.6214, 0.7643], ["Mn", "4c", 0.2448, 0.8828, 0.7359]], "relaxed_in": "r²SCAN", "before_relaxation": {"source": "a calculated one from the Alexandria database", "space_group": "F-43m", "cell": {"a": 6.629}, "sites": [["V", "4a", 0, 0, 0], ["Mo", "4c", 0.25, 0.25, 0.25], ["Mn", "16e", 0.6261, 0.6261, 0.6261]]}}, "values": {"formation_energy_eV_per_atom": 0.13, "energy_above_hull_meV_per_atom": 211, "cohesive_energy_eV_per_atom": 3.74, "band_gap_eV": 0.0, "states_at_fermi_level_per_eV_per_atom": 0.76, "unenhanced_sommerfeld_coefficient_mJ_per_K2_per_mol_of_atoms": 1.79, "density_g_per_cm3": 7.51, "volume_Å3_per_atom": 13.51, "magnetic_order": "antiferromagnetic", "kind_of_order_is_decided_in_this_method": true, "net_moment_μB_per_formula_unit": 0.0, "dimensions_of_bonding": 3, "is_polar": false, "nearest_neighbours_Å": {"Mn–Mn": 2.34, "V–Mn": 2.72, "Mo–Mn": 2.78}, "neighbours": {"V": "12 Mn at 2.72 to 2.93 Å and 4 Mo (2 at 2.96 and 2 at 2.99 Å)", "Mo": "12 Mn at 2.78 to 2.95 Å and 4 V (2 at 2.96 and 2 at 2.99 Å)", "Mn1": "6 Mn at 2.34 to 2.50 Å, 3 V (1 at 2.72, 1 at 2.90 and 1 at 2.93 Å) and 3 Mo (1 at 2.78, 1 at 2.83 and 1 at 2.95 Å) [icosahedron]", "Mn2": "6 Mn at 2.38 to 2.50 Å, 3 V (1 at 2.78, 1 at 2.83 and 1 at 2.93 Å) and 3 Mo (1 at 2.80, 1 at 2.82 and 1 at 2.91 Å) [icosahedron]"}, "lowest_mixture_of_other_formulas": [{"formula": "VMn2", "space_group": "I4/mmm", "share_of_atoms": 0.455, "formation_energy_eV_per_atom": -0.161, "structure_is_by_analogy": true}, {"formula": "Mn", "share_of_atoms": 0.364}, {"formula": "VMo11", "space_group": "Immm", "share_of_atoms": 0.182, "formation_energy_eV_per_atom": -0.041, "structure_is_by_analogy": true}], "energy_above_that_mixture_meV_per_atom": 211}, "notes_on_the_results": {"notes": ["The crystal's relaxation began in space group F-43m with 6 atoms in the primitive cell, and didn't keep that symmetry."]}, "run_times": {"relaxation_and_ground_state": ["The learned potential PET-OMat, first guess at the structure, which DFT may not use (6 atoms): 7 s on 4 vCPUs (Intel Xeon).", "r²SCAN single point, 5 runs (6 atoms, spin-polarised): from 13 s (5×5×5 k-mesh) to 24 s (432 k-points, light settings) on 4 vCPUs (AMD EPYC), summing to 91 s.", "r²SCAN relaxation (6 atoms, 8×8×8 k-mesh, spin-polarised, 11 steps): 28 s on 4 vCPUs (AMD EPYC).", "r²SCAN relaxation, 5 runs (spin-polarised): from 18 s (6 atoms, 8×8×8 k-mesh, 7 steps) to 94 s (6 atoms, 8×8×8 k-mesh, 14 steps) on 16 vCPUs, summing to 4.0 min.", "r²SCAN single point, 23 runs: from 4 s (6 atoms, 432 k-points, light settings) to 36 s (6 atoms, 1,152 k-points, spin-polarised) on 4 vCPUs (AMD EPYC), summing to 5.8 min.", "r²SCAN single point, 5 runs (spin-polarised): from 14 s (12 atoms, 216 k-points, light settings) to 48 s (12 atoms, 864 k-points) on 16 vCPUs, summing to 2.1 min.", "r²SCAN single point with band energies (12 atoms, 864 k-points, bands at 366 k-points, spin-polarised): 1.8 min on 16 vCPUs (AMD EPYC).", "Together these used 2.6 vCPU-hours."]}}